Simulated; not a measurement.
{"formula": "C10H17NO", "space_group": "P-1", "property": "refractive index and optical absorption", "method": {"name": "r²SCAN+rVV10 by independent particles, moved to HSE06's gap, without excitons, local fields, phonons or spin–orbit coupling", "program": "dft", "known_error": "In our tests on three crystals of molecules or rare-gas atoms the refractive index was 6 to 9% too high, partly because their relaxed cells are denser than the measured ones."}, "notes": ["Local fields, which are strong in a molecule or a molecular ion, would lower the index most along its bonds, and can halve the birefringence, though they hardly changed a carbonate's.", "The onsets rest on HSE06's gap, which is too narrow in such crystals, and leave out excitons, which lower a real edge and so take back much of that error, or reverse it. In our two tests, that gap lay 0.3 and 0.4 eV above the measured edge of absorption.", "Coordinates of k are in the reciprocal axes of the conventional cell.", "The remaining notes are on the crystal's structure and ground state.", "In a crystal of molecules, the gap in r²SCAN+rVV10 was typically 35 to 45% narrower than by G₀W₀ in our tests."], "values": {"refractive_index_at_long_wavelengths": 1.71, "electronic_permittivity": 2.91, "refractive_index_at_589_nm": 1.75, "refractive_index_at_589_nm_by_polarisation": {"at 32° from c": 1.58, "at 20° from b": 1.65, "at 30° from a": 1.98}, "birefringence_at_long_wavelengths": 0.334, "birefringence_at_589_nm": 0.407, "abbe_number": 22, "onset_of_direct_absorption_at_1_per_μm_eV": 4.36, "onset_above_band_gap_eV": 0.03, "onset_of_direct_absorption_at_10_per_μm_eV": 4.36, "direct_absorption_at_589_nm_per_μm": 0, "efficiency_of_an_ideal_solar_cell_0.5_μm_thick_by_direct_absorption_percent": 0.0}, "structure": {"cell": {"a": 7.562, "b": 7.456, "c": 8.779, "alpha": 80.22, "beta": 75.27, "gamma": 70.3}, "sites": [["C", "2i", 0.0031, 0.0662, 0.2604], ["C", "2i", 0.0492, 0.3879, 0.2562], ["C", "2i", 0.1364, 0.5468, 0.6645], ["C", "2i", 0.1364, 0.1905, 0.193], ["C", "2i", 0.1681, 0.2096, 0.0118], ["C", "2i", 0.1667, 0.5138, 0.2302], ["C", "2i", 0.2068, 0.8258, 0.7381], ["C", "2i", 0.2325, 0.3535, 0.6037], ["C", "2i", 0.2736, 0.6609, 0.6356], ["C", "2i", 0.3291, 0.0833, 0.2418], ["H", "2i", 0.0185, 0.0093, 0.3817], ["H", "2i", 0.0311, 0.2633, 0.9743], ["H", "2i", 0.0543, 0.9431, 0.1906], ["H", "2i", 0.1369, 0.2749, 0.5982], ["H", "2i", 0.1185, 0.6335, 0.3023], ["H", "2i", 0.2269, 0.7702, 0.8585], ["H", "2i", 0.247, 0.0695, 0.9678], ["H", "2i", 0.2489, 0.3084, 0.9559], ["H", "2i", 0.2951, 0.9212, 0.694], ["H", "2i", 0.2976, 0.7137, 0.5093], ["H", "2i", 0.332, 0.2649, 0.6785], ["H", "2i", 0.3206, 0.3675, 0.4852], ["H", "2i", 0.3127, 0.0757, 0.37], ["H", "2i", 0.4131, 0.5626, 0.6536], ["H", "2i", 0.3785, 0.9375, 0.2077], ["H", "2i", 0.439, 0.1516, 0.1852], ["H", "2i", 0.5142, 0.6169, 0.0395], ["O", "2i", 0.4033, 0.641, 0.1307], ["N", "2i", 0.3244, 0.4972, 0.1269]], "relaxed_in": "r²SCAN+rVV10", "starting_structure": "a measured one from the Crystallography Open Database"}, "ground_state": {"method": "r²SCAN+rVV10", "program": "dft", "energy_above_hull_meV_per_atom": 164, "magnetic_order": "none"}, "notes_on_the_results": {"notes": ["Every transition is moved up by 0.94 eV, which makes the least direct gap 4.36 eV, as in HSE06. The band gap in HSE06 is 4.33 eV, and without phonons nothing is absorbed between the two.", "The transition across r²SCAN+rVV10's least direct gap, at a point near k = (0.33, −0.33, 0.08), is allowed: its Kane energy 2|p|²/m is 1.46 eV, as a mean over polarisations.", "Some polarisation reaches 1 per μm at 4.36 eV, and each has done so by 6.27 eV. But they don't all reach it at once until 6.55 eV.", "Up to 11 eV, the mean ε₂, smoothed by 0.1 eV, has peaks of 5.9 at 4.5 eV and 0.56 at 6.7 eV.", "The remaining notes are on the crystal's structure and ground state.", "Its volume ends 10% smaller than in the measured structure from which it began. The calculation leaves out thermal and zero-point expansion."]}, "run_times": {"this_property": ["HSE06 single point with band energies (58 atoms, 12 k-points, bands at 8 k-points): 34 s on 16 vCPUs (Intel Xeon).", "r²SCAN+rVV10 single point with independent-particle optics (58 atoms, 48 k-points, 190 bands, k·p interpolation between the k-points): 33 s on 16 vCPUs (Intel Xeon).", "r²SCAN+rVV10 single point with independent-particle optics (58 atoms, 48 k-points, 1 k-point for the optics, 77 empty bands): 41 s on 16 vCPUs (Intel Xeon).", "Together these used 29 vCPU-minutes."]}}